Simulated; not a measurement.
{"formula": "HgCd2SeS2", "space_group": "Cmc2_1", "property": "doping limits", "method": {"name": "r²SCAN+rVV10 supercells of the charged native defects, at one k-point, corrected for their size, and set against HSE06's band edges", "program": "VASP 6.6.1, with our DFT code for the band edges and the permittivity, and pydefect 0.10.1 for the correction", "known_error": "Where two crystals' limits differed by 0.75 eV or more, the one with the lower value had reached the higher measured carrier density in 26 of 26 p-type pairs, mostly against three oxides, and 36 of 47 n-type ones, and in wide gaps the limits can be too hopeful by 0.7 eV or more."}, "notes": ["The limits are from vacancies of Hg, Cd, Se and S; interstitial Hg, Cd, Se and S; the antisites S on Hg, S on Cd, Se on Hg, Se on Cd, Hg on S, Hg on Se, Cd on S and Cd on Se. Net charges are in brackets, with any spin. With its electrons paired, each is taken at its usual charges, or, if it has none, at growing charges of both signs, up to one that is too great for it, and beyond 4 only as far as its ions' full charges lead. Unpaired electrons are tried where one of those states has a level for them. A listed state needn't be the defect's stable one anywhere in the gap, and at a high charge may include carriers that the host traps beside it. The supercell has 48 atoms, and its images lie 10.0 Å apart. There, at one mean-value k-point, away from Γ, VASP relaxed 79 defect structures with PBEsol, and then, with r²SCAN+rVV10, each defect's best at each charge that it held. A relaxation stops, often at its first step in the second functional, once it is predicted to gain under 4 meV more in the first or 8 meV in the second, and that gain is counted. One that runs out of steps may have up to 50 meV left. The size correction (after Kumagai and Oba) uses a static permittivity of 11.2 to 13.3 by axis.", "A limit is the Fermi level at which the first of these native defects costs nothing, and says nothing of whether a dopant dissolves or is shallow.", "The remaining notes are on the crystal's structure and ground state.", "Without spin–orbit coupling, a narrow gap in r²SCAN+rVV10 of a compound of Sb, Te, Hg or Tl can be too wide as well as too narrow."], "caution": "Some of these results are doubtful; see the notes after them.", "values": {"host_band_gap_eV": 1.39, "p_type_limit_above_valence_band_eV": 0.08, "n_type_limit_below_conduction_band_eV": -0.51, "growth_for_these_limits": "the best for each doping"}, "structure": {"cell": {"a": 12.623, "b": 7.278, "c": 6.87}, "sites": [["Hg", "4a", 0, 0.1774, 0], ["Cd", "8b", 0.1722, 0.3383, 0.4831], ["Se", "4a", 0, 0.1718, 0.6115], ["S", "8b", 0.1696, 0.3363, 0.114]], "relaxed_in": "r²SCAN+rVV10", "starting_structure": "a calculated one from the Alexandria database"}, "ground_state": {"method": "r²SCAN+rVV10", "program": "our DFT code", "energy_above_hull_meV_per_atom": 29, "magnetic_order": "none"}, "notes_on_the_results": {"notes": ["Aligned by the mean electrostatic potential, HSE06's valence-band top lies 0.32 eV below r²SCAN+rVV10's, and its conduction-band bottom 0.27 eV above r²SCAN+rVV10's, whose gap is 0.80 eV with the supercell's settings. These values leave out spin–orbit coupling, which narrows the ground state's gap by 0.03 eV. The chemical potentials are bounded by the crystal's competing phases, calculated in our DFT code with r²SCAN+rVV10 at 0 K. Any lower form of its own formula is ignored. These energies put the crystal 29 meV per atom above its competing phases of other formulas, which is within the functional's error, so it is taken as level with them, which narrows the chemical potentials' range or fixes them.", "p-type limit: 0.08 eV, counted from the valence-band top into the gap. With the Fermi level there, interstitial Hg (2+) costs nothing. By HSE06's edges that is too near the edge to tell whether p-type doping is hindered. This is with chemical potentials, counted from the elements at 0 K, of −0.51 eV for Hg, −1.45 eV for Cd, 0.00 eV for Se and −0.12 eV for S, in equilibrium with elemental Se, solid CdS from the Materials Project, solid HgSe from the Materials Project and solid CdSe from the Materials Project.", "In that growth, with the Fermi level at the valence-band top, the formation energies, in the order in which the donors would pin it, are −0.15 eV for interstitial Hg (2+), 0.17 eV for interstitial Cd (2+), 0.42 eV for the Se vacancy (2+), 0.49 eV for Hg on Se (2+), 0.62 eV for Se on Hg (2+), 0.69 eV for the S vacancy (2+), 0.72 eV for Hg on S (2+), 0.73 eV for Se on Cd (2+), 1.57 eV for Cd on Se (4+), 1.28 eV for S on Cd (2+), 1.32 eV for S on Hg (2+), 0.91 eV for Se on Hg (+, spin 1/2), 1.94 eV for Cd on Se (2+), 1.08 eV for Se on Cd (+, spin 1/2), 2.19 eV for Cd on S (2+), 1.37 eV for S on Cd (+, spin 1/2), 1.38 eV for S on Hg (+, spin 1/2), 1.63 eV for interstitial Cd (+, spin 1/2), 1.86 eV for Hg on Se (+, spin 1/2) and 3.15 eV for Cd on Se (+, spin 1/2). For Cd on S (4+) there is only a rough estimate from PBEsol, by which it would pin the Fermi level later. Interstitial Hg (2+) has 1 S at 2.36 Å and 1 Se at 2.45 Å, and one Hg atom has moved 1.5 Å away from it.", "n-type limit: −0.51 eV, counted from the conduction-band bottom into the gap, and so inside the band. Only with the Fermi level there would the Hg vacancy (2−) cost nothing. This is with chemical potentials, counted from the elements at 0 K, of 0.00 eV for Hg, −0.95 eV for Cd, −0.51 eV for Se and −0.63 eV for S, in equilibrium with elemental Hg, solid CdS from the Materials Project, solid HgSe from the Materials Project and solid CdSe from the Materials Project.", "In that growth, with the Fermi level at the conduction-band bottom, the formation energies, in the order in which the acceptors would pin it, are 1.02 eV for the Hg vacancy (2−), 1.12 eV for the Cd vacancy (2−), 2.00 eV for the Se vacancy (2−), 2.49 eV for the S vacancy (2−), 2.74 eV for Hg on Se (2−), 3.12 eV for interstitial S (2−), 6.49 eV for Cd on Se (4−), 3.34 eV for interstitial Se (2−), 3.51 eV for Cd on Se (2−), 3.52 eV for Hg on S (2−), 1.81 eV for the Se vacancy (−, spin 1/2), 2.10 eV for the Hg vacancy (−, spin 1/2), 2.21 eV for the Cd vacancy (−, spin 1/2), 2.33 eV for the S vacancy (−, spin 1/2), 2.57 eV for Hg on Se (−, spin 1/2), 2.64 eV for interstitial S (−, spin 1/2) and 2.71 eV for interstitial Se (−, spin 1/2). Where a defect costs more at a greater charge, by these energies it never takes that charge with the Fermi level in the gap. For Cd on S (2−) there is only a rough estimate from PBEsol, by which it would pin the Fermi level later. Around the Hg vacancy (2−), its 2 nearest S (at first 2.56 Å away) move about 0.15 Å inwards, and its 2 nearest Se (at first 2.66 Å away) move about 0.3 Å inwards.", "S on Hg (4+), S on Hg (3+), S on Cd (4+), S on Cd (3+), Se on Hg (4+), Se on Hg (3+), Se on Cd (4+), Se on Cd (3+), Hg on S (4+), Hg on S (3+), Hg on Se (4+) and Hg on Se (3+) are left out, since each doesn't hold that charge here, and takes electrons from the valence band or from distant atoms. Hg on S (4−), Hg on S (−), Hg on S (3−), Hg on Se (4−), Cd on S (4−), Cd on S (3−), Cd on Se (−) and Cd on Se (3−) are left out, since each doesn't hold that charge here, and gives electrons to the conduction band or to distant atoms. Whether a defect holds a charge was tested only in PBEsol or r²SCAN, so a state that is left out might be held with the Fermi level between r²SCAN's band edge and HSE06's. Both limits lie beyond r²SCAN's own band edges, so such a state could pin the Fermi level sooner. A hole or an electron in a wide orbital that is made of a band's own states is taken to move with that band's edge from r²SCAN to HSE06. The formation energies above include that change, which is 0.27 eV for the S vacancy (−, spin 1/2), 0.32 eV for the Hg vacancy (−, spin 1/2) and 0.32 eV for the Cd vacancy (−, spin 1/2)."]}, "run_times": {"this_property": ["Our DFT code, r²SCAN single point, 2 runs (12 atoms): 14 s (36 k-points) and 27 s (120 k-points) on 4 vCPUs (AMD EPYC).", "Our DFT code, r²SCAN single point with band energies (12 atoms, 72 k-points, bands at 84 k-points): 18 s on 16 vCPUs (AMD EPYC).", "Our DFT code, r²SCAN single point with band energies (12 atoms, 72 k-points, bands at 4 k-points): 24 s on 4 vCPUs (AMD EPYC).", "Our DFT code, HSE06 single point (12 atoms, 60 k-points): 1.8 min on 16 vCPUs (AMD EPYC).", "Our DFT code, r²SCAN single point with band energies (12 atoms, 64 k-points, bands at 4 k-points): 17 s on 4 vCPUs (AMD EPYC).", "Our DFT code, r²SCAN DFPT Γ-point phonons, permittivity and Born charges with their ground state (12 atoms, 72 k-points, further k-points of its own for the field's response): 1.8 min on 16 vCPUs (AMD EPYC).", "pydefect, finite-size charge corrections, 116 runs: 2 to 4 s each on 4 vCPUs, summing to 4.0 min.", "Its runs, timed or not, include those on the perfect crystal, and any on an element, but not those behind its hull of competing phases."]}}